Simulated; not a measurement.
{"formula": "SrAg4Bi", "space_group": "F-43m", "property": "relaxed structure and formation energy", "method": {"name": "r²SCAN", "program": "dft", "known_error": "On alloys and other crystals with few anions or none in our tests, it missed measured formation enthalpies by 0.05 eV per atom and volumes by 1.5% on average. Its competing phases and elements may have used any of our builds. Put on one zero, their energies agreed within 0.13 meV per atom in nine of ten, but about one magnetic run in fifty ended in another state."}, "notes": ["A learned potential took the relaxation's first steps, and DFT finished it. No distortion of lower symmetry was looked for, except any that an order of spins or orbitals brings, so the crystal may be unstable against one.", "The values with spin–orbit coupling rest on a further run, with no atom moved. All the others leave it out.", "The hull is built from a list of measured and predicted phases of these elements, in the same method. Most of those were relaxed by a learned potential and then loosely by DFT, which in a few left the potential's cell as it was.", "In our tests the cohesive energies of 22 transition metals missed by 0.4 eV per atom on average, and a compound carries its elements' errors in proportion.", "Without spin–orbit coupling, which lowers free atoms of Tl, Pb, Bi and Po, the cohesive energy is too high.", "The states at the Fermi level are averaged over about 0.1 eV.", "The formation energy is relative to fcc Sr (ferromagnetic in r²SCAN, unlike the real metal; the moments lower that metal by about 8 meV per Sr atom), fcc Ag and rhombohedral Bi.", "Our list of phases has no other structure of this formula, so none was compared."], "values": {"formation_energy_eV_per_atom": -0.249, "energy_above_hull_meV_per_atom": 111, "cohesive_energy_eV_per_atom": 2.84, "band_gap_eV": 0.0, "states_at_fermi_level_per_eV_per_atom": 0.3, "unenhanced_sommerfeld_coefficient_mJ_per_K2_per_mol_of_atoms": 0.72, "density_g_per_cm3": 8.98, "volume_Å3_per_atom": 22.43, "magnetic_order": "none", "formation_energy_with_spin_orbit_eV_per_atom": -0.245, "band_gap_with_spin_orbit_eV": 0.0, "states_at_fermi_level_with_spin_orbit_per_eV_per_atom": 0.4, "dimensions_of_bonding": 3, "is_polar": false, "nearest_neighbours_Å": {"Ag–Ag": 2.86, "Ag–Bi": 3.37, "Sr–Ag": 3.37}, "neighbours": {"Sr": "12 Ag at 3.37 Å and 4 Bi at 3.52 Å", "Ag": "6 Ag (3 at 2.86 and 3 at 2.89 Å), 3 Sr at 3.37 Å and 3 Bi at 3.37 Å [icosahedron]", "Bi": "12 Ag at 3.37 Å and 4 Sr at 3.52 Å"}, "lowest_mixture_of_other_formulas": [{"formula": "SrAgBi", "space_group": "P6_3/mmc", "share_of_atoms": 0.5, "formation_energy_eV_per_atom": -0.72, "structure_is_from": "the Materials Project"}, {"formula": "Ag", "share_of_atoms": 0.5}], "energy_above_that_mixture_meV_per_atom": 111}, "structure": {"cell": {"a": 8.135}, "sites": [["Sr", "4a", 0, 0, 0], ["Ag", "16e", 0.6255, 0.6255, 0.6255], ["Bi", "4c", 0.25, 0.25, 0.25]], "relaxed_in": "r²SCAN", "before_relaxation": {"source": "a calculated one from the Alexandria database", "space_group": "F-43m", "cell": {"a": 8.216}, "sites": [["Sr", "4a", 0, 0, 0], ["Ag", "16e", 0.6252, 0.6252, 0.6252], ["Bi", "4c", 0.25, 0.25, 0.25]]}}, "notes_on_the_results": {"notes": ["No lower state came from starting with parallel or opposed spins."]}, "run_times": {"relaxation_and_ground_state": ["The learned potential PET-MAD, first guess at the structure, which DFT may not use (6 atoms): 12 s on 4 vCPUs (AMD EPYC).", "r²SCAN single point, 8 runs: from 4 s (6 atoms, 6×6×6 k-mesh, light settings) to 20 s (12 atoms, 108 k-points, spin-polarised, light settings) on 4 vCPUs, summing to 82 s.", "r²SCAN relaxation (6 atoms, 7×7×7 k-mesh, 4 steps): 11 s on 4 vCPUs (AMD EPYC).", "r²SCAN single point with band energies (6 atoms, 7×7×7 k-mesh, bands at 72 k-points): 13 s on 4 vCPUs (Intel Xeon).", "r²SCAN single point with density of states (6 atoms, 5×5×5 k-mesh, 10×10×10 k-mesh for the density of states): 11 s on 4 vCPUs (Intel Xeon).", "r²SCAN+SOC single point with density of states (6 atoms, 5×5×5 k-mesh, 10×10×10 k-mesh for the density of states): 11 s on 16 vCPUs (AMD EPYC).", "Together these used 12 vCPU-minutes."]}}